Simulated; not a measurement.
{"formula": "Ca3Fe2Si3O12", "space_group": "Ia-3d", "property": "the elastic constants, and the bulk, shear and Young's moduli", "method": {"name": "small strains, starting from the crystal as relaxed in r²SCAN+rVV10", "program": "our DFT code", "run_in": "r²SCAN+rVV10", "as_run": ["Our DFT code strained the relaxed crystal, in r²SCAN+rVV10."], "in_general": "The cell is strained slightly along each independent direction, its atoms are relaxed, and the elastic constants are read from the stresses, in the ground state's own method and magnetic order. The moduli are Hill's means for a dense polycrystal at 0 K. They say how a perfect crystal gives at first, and nothing of when it yields or breaks. Our DFT code, VASP or ABINIT gives the forces and stresses, and our own scripts fit the constants to them. Outside our DFT code they also relax the atoms, and they correct VASP's stress for its cutoff."}, "notes": ["Our DFT code strained the relaxed crystal, in r²SCAN+rVV10."], "structure": {"cell": {"a": 12.03}, "sites": [["Ca", "24c", 0.125, 0, 0.25], ["Fe", "16a", 0, 0, 0], ["Si", "24d", 0.375, 0, 0.25], ["O", "96h", 0.0394, 0.0495, 0.6556]], "relaxed_in": "r²SCAN+rVV10", "starting_structure": "a measured one from the Crystallography Open Database"}, "values": {"bulk_modulus_in_GPa": 159, "shear_modulus_in_GPa": 89, "Young's_modulus_in_GPa": 224}, "notes_on_the_results": {"notes": ["Elastic constants in GPa (atoms relaxed under strains of about 1%): C₁₁ = 290, C₁₂ = 93.5, C₄₄ = 82.7.", "A polycrystal, by Hill's mean: bulk modulus 159 GPa, shear modulus 88.6 GPa, Young's modulus 224 GPa, Poisson's ratio 0.27."]}, "run_times": {"this_calculation": ["Our DFT code, r²SCAN+rVV10 relaxation in a fixed cell for the elastic constants, 3 runs (160 atoms, 3×3×3 k-mesh, spin-polarised, 5 steps): 3.4 to 8.8 min each on 16 vCPUs (AMD EPYC), summing to 20 min."]}}